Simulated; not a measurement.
{"formula": "InGaAs2", "space_group": "P-4m2", "property": "point defect", "of": {"defect": "As vacancy"}, "method": {"name": "r²SCAN+rVV10 supercell at one k-point, searched from several starting structures in PBEsol, corrected for its size, and set against HSE06's band edges", "program": "VASP 6.6.1, with our DFT code for the band edges and the permittivity, and pydefect 0.10.1 for the correction", "known_error": "Seven anion vacancies' levels were 0.6 eV from measured ones on average; formation energies were 0.5 eV off for Schottky and Frenkel pairs, nearly all in halides, and a like calculation of neutral oxygen vacancies was 0.8 eV off."}, "caution": "Some of these results are doubtful; see the notes after them.", "values": {"host_band_gap_eV": 0.7, "stable_charges": [1, 0], "transition_levels": [{"charges": "+1/0", "above_valence_band_eV": 0.7, "below_conduction_band_eV": 0.0, "kind": "shallow donor"}], "formation_energy_with_fermi_level_at_valence_band_top_eV": {"+3": 2.17, "+2": 1.99, "+1": 1.38, "0": 2.08, "-1": 2.89}, "formation_energy_with_fermi_level_in_mid_gap_eV": 1.73, "growth_for_these_energies": {"favours_the_defect": "most", "chemical_potentials_from_elements_at_0_K_eV": {"As": -0.72}, "in_equilibrium_with": ["the phases into which the crystal would decompose, in its place", "elemental In", "solid GaAs from the Materials Project"]}, "opposite_growth": {"chemical_potentials_from_elements_at_0_K_eV": {"As": 0.0}, "in_equilibrium_with": ["the phases into which the crystal would decompose, in its place", "elemental As"], "adds_to_formation_energy_eV": 0.72}}, "structure": {"cell": {"a": 4.136, "c": 5.898}, "sites": [["In", "1a", 0, 0, 0], ["Ga", "1c", 0.5, 0.5, 0.5], ["As", "2g", 0, 0.5, 0.2702]], "relaxed_in": "r²SCAN+rVV10", "starting_structure": "a calculated one from the Materials Project"}, "ground_state": {"method": "r²SCAN+rVV10", "program": "our DFT code", "energy_above_hull_meV_per_atom": 23, "magnetic_order": "none"}, "notes_on_the_results": {"notes": ["Charges from +3 to −3 were calculated, in a supercell of 48 atoms whose images lie 11.0 Å apart. There, at one mean-value k-point, away from Γ, VASP relaxed 19 defect structures with PBEsol, and then, with r²SCAN+rVV10, the best at each charge that the defect held. A relaxation stops, often at its first step in the second functional, once it is predicted to gain under 4 meV more in the first or 8 meV in the second, and that gain is counted. One that runs out of steps may have up to 50 meV left. The size correction (after Kumagai and Oba) uses a static permittivity of 14.7 to 15.3 by axis. Across a direct gap of only 0.37 eV that permittivity may be too large, and so the correction too small.", "Aligned by the mean electrostatic potential, HSE06's valence-band top lies 0.15 eV below r²SCAN+rVV10's, and its conduction-band bottom 0.21 eV above r²SCAN+rVV10's, whose gap is 0.34 eV with the supercell's settings. Unless it is said below, a deep level stays put while those edges move, so its depth changes by that edge's shift.", "The level (+1/0) is shallow: no deeper state of its electron was found by a search that began in PBEsol, and a hydrogen-like model with a calculated band mass of 0.058 free-electron masses binds it by under 0.01 eV. No negative state was found to be stable in the gap (though the crossing (+1/−1) lies only 0.05 eV inside the conduction band).", "At a charge of +1, its 2 nearest Ga (at first 2.47 Å away) move about 0.5 Å outwards, and its 2 nearest In (at first 2.61 Å away) move about 0.5 Å inwards.", "At a charge of −1 it or the atoms near it can rearrange, but the best such structure that was found misses being stable by 0.11 eV where it comes nearest: its 2 nearest Ga (at first 2.47 Å away) move about 0.4 Å inwards, and its 2 nearest In (at first 2.61 Å away) move about 0.35 Å inwards.", "These energies put the crystal 23 meV per atom above its competing phases of other formulas, which is within the functional's error, so it is taken as level with them, which narrows the chemical potentials' range or fixes them.", "With the Fermi level at the valence-band top, the formation energy is 3.90 eV at a charge of −2 and 5.02 eV at −3. By these runs those charges are never stable, and in a larger cell the defect may not keep them.", "With so narrow a gap in r²SCAN the bands are far from parabolic, so the band mass is rough, and so is a shallow level's depth.", "The remaining notes are on the crystal's structure and ground state.", "Another structure of this formula, one from Alexandria in space group I-42d, lies 15 meV per atom below the crystal.", "In r²SCAN+rVV10, a gap as narrow as this crystal's is often half the real one, or less."]}, "run_times": {"this_property": ["Our DFT code, r²SCAN single point, 2 runs (4 atoms): 5 s (96 k-points) and 10 s (392 k-points) on 4 vCPUs (AMD EPYC).", "Our DFT code, r²SCAN single point with band energies, 4 runs (4 atoms): from 6 s (216 k-points, bands at 3 k-points) to 14 s (216 k-points, bands at 138 k-points) on 4 vCPUs (AMD EPYC), summing to 34 s.", "Our DFT code, HSE06 single point with band energies (4 atoms, 245 k-points, bands at 1 k-point): 33 s on 16 vCPUs (AMD EPYC).", "Our DFT code, r²SCAN DFPT Γ-point phonons, permittivity and Born charges with their ground state (4 atoms, 392 k-points, further k-points of its own for the field's response): 38 s on 16 vCPUs (AMD EPYC).", "pydefect, finite-size charge corrections, 22 runs: 2 to 4 s each on 4 vCPUs (AMD EPYC), summing to 50 s.", "Its runs, timed or not, include those on the perfect crystal, and any on an element, but not those behind its hull of competing phases."]}}